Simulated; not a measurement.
{"formula": "TlBa3US6", "space_group": "R-3c", "property": "band gap", "method": {"name": "HSE06, without phonons or spin–orbit coupling", "program": "dft", "known_error": "We have no test on such magnets, and in our tests on four magnetic dioxides of actinides HSE06 missed the measured gap by 0.3 eV on average."}, "notes": ["HSE06's band edges were sought on its k-mesh, at points where the ground state's bands lie at or near their edges, and where its own levels pointed to a narrower gap. So a place that symmetry doesn't fix is usually taken from those bands, and is only rough.", "Spin–orbit coupling, which is left out, splits a partly filled f shell, and may change this gap markedly.", "Coordinates of k are in the reciprocal axes of the conventional cell.", "The remaining notes are on the crystal's structure and ground state.", "A partly filled 5f shell has several states in r²SCAN, and a calculation can end in one that is up to 0.1 eV per atom above the lowest, with another gap and another ranking of the magnetic orders.", "The ground state's moments on uranium are the spins alone, without the orbital moments that spin–orbit coupling brings. The real moments on uranium, and their order, may be quite different, or they may vanish.", "r²SCAN puts the filled 5f levels of uranium too high and the empty ones too low, so the real gap may be much wider than r²SCAN's.", "r²SCAN+rVV10 can choose the wrong magnetic order, or give one to a crystal that really has none."], "values": {"band_gap_eV": 2.11, "gap_type": "indirect, but nearly direct", "valence_top_at": "near k = (0, 0, 1)", "conduction_bottom_at": "zone-boundary point k = (0, 0.5, 1)", "least_direct_gap_eV": 2.14, "least_direct_gap_at": "near k = (0, 0, 1)", "band_gap_with_spin_orbit_eV": null}, "structure": {"cell": {"a": 12.04, "c": 15.295}, "sites": [["Tl", "6a", 0, 0, 0.25], ["Ba", "18e", 0.3656, 0, 0.25], ["U", "6b", 0, 0, 0], ["S", "36f", 0.0265, 0.191, 0.4021]], "relaxed_in": "r²SCAN+rVV10", "starting_structure": "a guess, made by putting other elements into another crystal's structure, and relaxing or resizing it with learned potentials"}, "ground_state": {"method": "r²SCAN+rVV10", "program": "dft", "energy_above_hull_meV_per_atom": 0, "band_gap_eV": 1.35, "band_gap_with_spin_orbit_eV": 1.15, "magnetic_order": "antiferromagnetic"}, "notes_on_the_results": {"notes": ["HSE06 with spin–orbit coupling isn't set up here for magnets. The change that the coupling makes in r²SCAN+rVV10 would leave a gap of 1.92 eV, but what it does to this partly filled shell there needn't hold in HSE06.", "The remaining notes are on the crystal's structure and ground state.", "The spins lie 7.4 Å or more apart and hardly couple, so they would be paramagnetic at all but the lowest temperatures."]}, "run_times": {"this_property": ["HSE06 single point with band energies (22 atoms, 3×3×3 k-mesh, bands at 3 k-points, spin-polarised): 13 min on 16 vCPUs (Intel Xeon).", "HSE06 single point with band energies (22 atoms, 3×3×3 k-mesh, bands at 3 k-points, spin-polarised): 3.8 min on 32 vCPUs (AMD EPYC).", "PBEsol+U single point, 2 runs (22 atoms, 4 k-points, spin-polarised): 22 to 33 s each on 4 vCPUs (Intel Xeon).", "PBEsol+U search for the lowest filling of the orbitals (22 atoms, 4 k-points, spin-polarised, light settings): 29 s on 4 vCPUs (Intel Xeon).", "Together these used 5.6 vCPU-hours."]}}